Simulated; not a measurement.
{"formula": "AgAlBrCl3", "space_group": "P1", "property": "refractive index and optical absorption", "method": {"name": "r²SCAN+rVV10 by independent particles, moved to HSE06's gap, without excitons, local fields, phonons or spin–orbit coupling", "program": "dft", "known_error": "In our tests on 54 crystals with direct gaps over 1.2 eV, it missed the refractive index measured below the gap by 3% on average, while Abbe numbers were about a quarter too high, and absorption near the edge was often only half the measured."}, "notes": ["The onsets rest on HSE06's gap, which is too narrow in such halides, and leave out excitons, which lower a real edge and so take back part of that error. In our tests on five, that gap lay from 1.5 eV under the measured edge of absorption to 0.3 above it.", "The remaining notes are on the crystal's structure and ground state.", "r²SCAN+rVV10 puts Cu's and Ag's filled d levels too high, so such a compound's gap is typically 1 to 2 eV too narrow, and can close."], "structure": {"cell": {"a": 5.624, "b": 5.647, "c": 6.456, "alpha": 113.77, "beta": 113.99, "gamma": 92.61}, "sites": [["Ag", "1a", 0, 0, 0], ["Al", "1a", 0.2494, 0.7534, 0.4916], ["Br", "1a", 0.8549, 0.419, 0.2493], ["Cl", "1a", 0.1664, 0.1063, 0.7184], ["Cl", "1a", 0.3815, 0.8403, 0.2543], ["Cl", "1a", 0.5559, 0.6227, 0.7196]], "relaxed_in": "r²SCAN+rVV10", "starting_structure": "a calculated one from the Open Quantum Materials Database"}, "values": {"refractive_index_at_long_wavelengths": 1.73, "electronic_permittivity": 3.0, "refractive_index_at_589_nm": 1.76, "refractive_index_at_589_nm_by_polarisation": {"at 16° from c": 1.74, "at 47° from a": 1.77, "at 46° from a": 1.77}, "birefringence_at_long_wavelengths": 0.027, "birefringence_at_589_nm": 0.03, "abbe_number": 41, "onset_of_direct_absorption_at_1_per_μm_eV": 5.16, "onset_above_band_gap_eV": 0.29, "onset_of_direct_absorption_at_10_per_μm_eV": 6.21, "direct_absorption_at_589_nm_per_μm": 0, "efficiency_of_an_ideal_solar_cell_0.5_μm_thick_by_direct_absorption_percent": 0.0}, "ground_state": {"method": "r²SCAN+rVV10", "program": "dft", "energy_above_hull_meV_per_atom": 49, "magnetic_order": "none"}, "notes_on_the_results": {"notes": ["Every transition is moved up by 0.99 eV, which makes the least direct gap 5.03 eV, as in HSE06. The band gap in HSE06 is 4.86 eV, and without phonons nothing is absorbed between the two.", "The transition across r²SCAN+rVV10's least direct gap, at Γ, is allowed: its Kane energy 2|p|²/m is 1.19 eV, as a mean over polarisations.", "Some polarisation reaches 1 per μm at 5.05 eV, and at 5.25 eV all of them do, a spread of 0.20 eV. The first polarisation lies at 30° from b and the last at 19° from c, 86° apart.", "Up to 12 eV, the mean ε₂, smoothed by 0.1 eV, has peaks of 1.8 at 6.5 eV and 5.0 at 10.7 eV."]}, "run_times": {"this_property": ["HSE06 single point with band energies (6 atoms, 36 k-points, bands at 6 k-points): 6 s on 16 vCPUs (Intel Xeon).", "r²SCAN+rVV10 single point with independent-particle optics (6 atoms, 120 k-points, 60-point k-mesh for the optics, 56 bands, k·p interpolation between the k-points): 63 s on 4 vCPUs (Intel Xeon).", "r²SCAN+rVV10 single point with independent-particle optics (6 atoms, 120 k-points, 1 k-point for the optics, 16 empty bands): 50 s on 4 vCPUs (Intel Xeon).", "Together these used 9.1 vCPU-minutes."]}}